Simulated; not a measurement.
{"formula": "KPrTe4", "space_group": "P4/nbm", "property": "phonon spectrum", "method": {"name": "harmonic phonons by finite displacements in r²SCAN+rVV10", "program": "Our DFT code for the forces and phonopy 4.13 for the interpolation, with our own scripts for the force constants and sums", "known_error": "In our tests of r²SCAN on insulators without moments, the highest optical frequency at Γ, without any longitudinal shift, was typically 1.3% from the measured one (91 crystals) and the entropy at 298 K 1.2% (62), with nine in ten within about 6 and 4%, but one soft polar mode was 30% too low."}, "notes": ["The force constants are from frozen waves at 6 distinct wavevectors, on a superlattice that is at least 13 Å across.", "The LO–TO splitting is from Born charges and ε∞ found by perturbation theory in our DFT code with r²SCAN.", "The sums over the modes are given whether or not the crystal survives to each temperature, and leave out anharmonicity and thermal expansion.", "The sums also lack the part of the 4f electrons that are held in the core.", "An instability between the calculated wavevectors could be missed, as could a weak one to a uniform strain.", "The Debye temperature is that of a Debye spectrum with the same mean frequency, and can lie far from the usual one, which rests on the sound waves.", "The dispersion's lines are in the reciprocal axes of the conventional cell, and run from Γ up to the wave that doubles the primitive cell. A point with * is interpolated, which is least sure for the lowest branches, and can make a real mode imaginary. At ζ = 0 the longitudinal modes have their shift for that direction.", "Our tests of these vibrations against measurement had no crystal with a partly filled 4f shell in the core.", "The values leave out spin–orbit coupling.", "The remaining notes are on the crystal's structure and ground state.", "Pr is calculated as trivalent, with its 4f electrons held in the core, so their moment and levels are left out. Its PAW file is pslibrary's, regenerated with an added f projector that was set by agreement with VASP.", "Without spin–orbit coupling, a narrow gap in r²SCAN+rVV10 of a compound of Sb, Te, Hg or Tl can be too wide as well as too narrow.", "The ground state's values with spin–orbit coupling are our DFT code's without it, plus the changes that VASP finds in r²SCAN, since our DFT code can't add it with our PAW files that hold 4f electrons in the core."], "structure": {"origin_choice": 2, "cell": {"a": 6.946, "c": 8.707}, "sites": [["K", "2a", 0.25, 0.25, 0], ["Pr", "2b", 0.25, 0.25, 0.5], ["Te", "8m", 0.1078, 0.8922, 0.2789]], "relaxed_in": "r²SCAN+rVV10", "starting_structure": "a measured one from the Crystallography Open Database"}, "values": {"has_imaginary_modes": false, "highest_frequency_cm-1": 181, "optical_frequencies_at_gamma_cm-1": [33, 52, 52, 58, 58, 72, 74, 78, 78, 81, 81, 85, 85, 87, 87, 94, 94, 107, 108, 111, 111, 113, 127, 130, 130, 132, 132, 137, 143, 171, 174, 179, 181], "frequencies_at_zone_boundary_cm-1": {"Z": [22, 22, 34, 38, 53, 53, 58, 58, 66, 66, 71, 75, 78, 79, 82, 82, 84, 84, 102, 102, 108, 111, 111, 112, 118, 130, 130, 130, 130, 132, 143, 153, 172, 172, 179, 181], "R": [36, 36, 50, 50, 51, 51, 60, 60, 66, 66, 73, 73, 85, 85, 85, 85, 86, 86, 96, 96, 101, 101, 110, 110, 122, 122, 126, 126, 137, 137, 138, 138, 176, 176, 177, 177], "X": [41, 41, 51, 51, 55, 55, 59, 59, 65, 65, 73, 73, 78, 78, 79, 79, 85, 85, 94, 94, 105, 105, 110, 110, 117, 117, 131, 131, 134, 134, 143, 143, 176, 176, 176, 176], "M": [44, 44, 47, 47, 48, 48, 52, 52, 57, 57, 69, 69, 84, 84, 87, 87, 89, 89, 97, 97, 101, 101, 110, 110, 119, 119, 131, 131, 134, 134, 140, 140, 173, 173, 174, 174], "A": [45, 45, 52, 52, 57, 57, 58, 58, 60, 60, 64, 64, 73, 73, 78, 78, 92, 92, 100, 100, 106, 106, 108, 108, 125, 125, 129, 129, 131, 131, 134, 134, 173, 173, 174, 174]}, "dispersion_cm-1": {"(ζ, 0, 0)": {"ζ = 0": [0, 0, 0, 33, 52, 52, 58, 58, 72, 74, 78, 78, 81, 83, 85, 85, 87, 87, 95, 95, 107, 108, 111, 111, 113, 127, 130, 130, 132, 137, 143, 148, 171, 174, 179, 181], "ζ = 1/4*": [16, 28, 39, 44, 48, 54, 58, 60, 66, 71, 75, 76, 78, 78, 81, 81, 88, 96, 97, 98, 100, 107, 111, 111, 111, 124, 128, 130, 131, 140, 142, 144, 173, 173, 179, 180], "ζ = 1/2": [41, 41, 51, 51, 55, 55, 59, 59, 65, 65, 73, 73, 78, 78, 79, 79, 85, 85, 94, 94, 105, 105, 110, 110, 117, 117, 131, 131, 134, 134, 143, 143, 176, 176, 176, 176]}, "(ζ, ζ, 0)": {"ζ = 0": [0, 0, 0, 33, 52, 52, 58, 58, 72, 74, 78, 78, 81, 83, 85, 85, 87, 87, 95, 95, 107, 108, 111, 111, 113, 127, 130, 130, 132, 137, 143, 148, 171, 174, 179, 181], "ζ = 1/4*": [27, 27, 47, 47, 49, 54, 58, 62, 63, 70, 72, 72, 74, 79, 80, 85, 89, 91, 96, 99, 103, 106, 109, 110, 114, 122, 130, 130, 131, 140, 141, 142, 173, 173, 178, 178], "ζ = 1/2": [44, 44, 47, 47, 48, 48, 52, 52, 57, 57, 69, 69, 84, 84, 87, 87, 89, 89, 97, 97, 101, 101, 110, 110, 119, 119, 131, 131, 134, 134, 140, 140, 173, 173, 174, 174]}, "(0, 0, ζ)": {"ζ = 0": [0, 0, 0, 33, 52, 52, 58, 58, 72, 74, 78, 78, 81, 81, 85, 85, 87, 87, 95, 95, 107, 108, 111, 111, 113, 130, 130, 132, 132, 137, 142, 153, 171, 174, 179, 181], "ζ = 1/4*": [15, 15, 23, 36, 53, 53, 58, 58, 71, 72, 72, 74, 79, 79, 83, 83, 87, 87, 98, 98, 108, 111, 111, 112, 113, 130, 130, 131, 131, 135, 142, 153, 171, 173, 179, 181], "ζ = 1/2": [22, 22, 34, 38, 53, 53, 58, 58, 66, 66, 71, 75, 78, 79, 82, 82, 84, 84, 102, 102, 108, 111, 111, 112, 118, 130, 130, 130, 130, 132, 143, 153, 172, 172, 179, 181]}}, "density_of_states": {"bin_width_cm-1": 10, "percent_of_modes": [0, 1, 2, 3, 7, 9, 7, 10, 11, 6, 9, 5, 6, 11, 3, 0, 0, 11, 0]}, "mean_frequency_cm-1": 98, "mean_frequency_by_element_cm-1": {"K": 106, "Pr": 106, "Te": 94}, "debye_temperature_of_the_mean_frequency_K": 188, "widest_gap_cm-1": 18, "branch_groups": [{"branches": 32, "range_cm-1": [0, 153], "kinetic_energy_percent": {"Te": 63, "K": 19, "Pr": 19}}, {"branches": 4, "range_cm-1": [171, 181], "kinetic_energy_percent": {"Te": 98}}], "zero_point_energy_meV_per_atom": 18.2, "vibrational_free_energy_meV_per_atom": {"50 K": 17, "100 K": 9, "200 K": -22, "298 K": -65, "600 K": -240, "1000 K": -532}, "vibrational_entropy_J_per_K_mol_atoms": {"50 K": 8.8, "100 K": 21.1, "200 K": 36.8, "298 K": 46.4, "600 K": 63.6, "1000 K": 76.3}, "isochoric_heat_capacity_J_per_K_mol_atoms": {"50 K": 13.8, "100 K": 20.9, "200 K": 23.8, "298 K": 24.4, "600 K": 24.8, "1000 K": 24.9}, "isochoric_specific_heat_at_298_K_J_per_g_K": 0.212, "mean_on_site_force_constant_N_per_m": {"K": 27, "Pr": 105, "Te": 81}, "rms_displacement_along_one_axis_at_298_K_Å": {"K": 0.156, "Pr": 0.111, "Te": 0.122}, "rms_displacement_along_one_axis_at_0_K_Å": {"K": 0.067, "Pr": 0.038, "Te": 0.042}, "rms_displacement_by_axis_at_298_K_Å": {"K": {"c": 0.135, "perpendicular to c": 0.165}, "Pr": {"c": 0.128, "perpendicular to c": 0.102}, "Te": {"c": 0.136, "perpendicular to c": 0.114}}}, "ground_state": {"method": "r²SCAN+rVV10", "program": "our DFT code", "energy_above_hull_meV_per_atom": 0, "magnetic_order_without_4f_moments": "none"}, "notes_on_the_results": {"notes": ["The optical frequencies at Γ are without the shift of the longitudinal modes, which takes none above the highest.", "The zone's boundary is listed only where a wave doubles the cell. The softest mode there has 77% of its kinetic energy on Te and 23% on Pr, and moves the atoms mostly perpendicular to c."]}, "run_times": {"this_property": ["Our DFT code, r²SCAN+rVV10 single point, 28 runs: from 14 s (12 atoms, 6×6×6 k-mesh) to 94 s (24 atoms, 108 k-points) on 16 vCPUs (AMD EPYC), summing to 31 min.", "Our DFT code, r²SCAN DFPT permittivity and Born charges with their ground state (12 atoms, 64 k-points, 240-point k-mesh for the field's response in a reduced basis): 5.8 min on 16 vCPUs (AMD EPYC).", "phonopy, phonon spectrum and thermal properties from given force constants (12 atoms): 2 s on 4 vCPUs (AMD EPYC).", "phonopy, phonon density of states from given force constants (12 atoms): 2 s on 4 vCPUs (AMD EPYC).", "phonopy, phonon dispersion from given force constants (12 atoms): 2 s on 4 vCPUs (AMD EPYC).", "Together these used 9.8 vCPU-hours."]}}